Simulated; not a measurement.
{"formula": "Ti12In3Ga", "space_group": "P4/mmm", "property": "magnetic ground state among collinear orders", "method": {"name": "r²SCAN", "program": "dft", "known_error": "On metals with no moment on V to Ni or in an f shell in our tests, it told rightly whether a magnet has a net moment or is an antiferromagnet in 4 of 7, gave moments to 7 of 18 that have no magnetic order, and made weak magnets' moments several times too large. Its competing phases and elements may have used any of our builds. Put on one zero, their energies agreed within 0.13 meV per atom in nine of ten, but about one magnetic run in fifty ended in another state."}, "notes": ["The moments are spins alone, and a site's is that within a sphere whose radius is about 0.4 of its atom's shortest bond.", "A label such as Ti1 counts that element's sites, in the structure's order.", "The polarisation is averaged over about 0.1 eV.", "r²SCAN can give a metal moments that are too large, or that the real one lacks, and can choose the wrong order."], "caution": "Some of these results are doubtful; see the notes after them.", "structure": {"cell": {"a": 4.18, "c": 16.681}, "sites": [["Ti", "1a", 0, 0, 0], ["Ti", "1b", 0, 0, 0.5], ["Ti", "2g", 0, 0, 0.2568], ["Ti", "4i", 0, 0.5, 0.1279], ["Ti", "4i", 0, 0.5, 0.3829], ["In", "1c", 0.5, 0.5, 0], ["In", "2h", 0.5, 0.5, 0.2551], ["Ga", "1d", 0.5, 0.5, 0.5]], "relaxed_in": "r²SCAN", "starting_structure": "a calculated one from the Alexandria database"}, "values": {"magnetic_order": "ferromagnetic", "kind_of_order_is_decided_in_this_method": true, "net_moment_μB_per_formula_unit": 18.01, "magnetisation_T": 0.72, "site_moments_μB": {"Ti1": 1.2, "Ti2": 1.21, "Ti3": 1.21, "Ti4": 1.24, "Ti5": 1.14, "In1": -0.07, "In2": -0.06, "Ga": -0.09}, "spin_polarisation_at_fermi_level_percent": 20, "list_of_orders": [{"order": "parallel spins", "energy_meV_per_magnetic_atom": 0}, {"order": "spins opposed in half of the Ti2–Ti5 pairs at 2.86 Å, none of the Ti4–Ti4 pairs at 2.96 Å, half of the Ti3–Ti5 pairs at 2.97 Å and none of the Ti3–Ti4 pairs at 3.00 Å (0.3 to 1.2 μB on Ti)", "energy_meV_per_magnetic_atom": 18.2}, {"order": "spins opposed in half of the Ti2–Ti5 pairs at 2.86 Å, all of the Ti4–Ti4 pairs at 2.96 Å, half of the Ti3–Ti5 pairs at 2.97 Å and half of the Ti3–Ti4 pairs at 3.00 Å (0.3 to 1.1 μB on Ti)", "energy_meV_per_magnetic_atom": 19.1}, {"order": "spins opposed in all of the Ti2–Ti5 pairs at 2.86 Å, none of the Ti4–Ti4 pairs at 2.96 Å, all of the Ti3–Ti5 pairs at 2.97 Å and all of the Ti3–Ti4 pairs at 3.00 Å (0.4 to 0.7 μB on Ti)", "energy_meV_per_magnetic_atom": 39}]}, "ground_state": {"method": "r²SCAN", "program": "dft", "energy_above_hull_meV_per_atom": 12}, "notes_on_the_results": {"notes": ["By their coarse meshes of k-points, the list's energies can be several meV off.", "This is the lowest state found from 37 collinear starts. The list's distances and energies, per Ti, are from rougher runs with fewer k-points, on the structure relaxed from parallel spins. With the two compared states relaxed and with the full k-points, the best other state (spins opposed in all of the Ti4–Ti4 pairs at 2.96 Å, half of Ti3–Ti5 at 2.97 Å and half of Ti3–Ti4 at 3.00 Å) lies 12.5 meV per Ti higher. The list leaves out further states, from +19.2 up.", "The best other state has relaxed into a structure that differs from the ground state's by a strain of up to 2.2% and shifts of up to 0.03 Å. A start with parallel spins that is relaxed from there reaches no clearly lower form."]}}